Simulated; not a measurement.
{"formula": "KBH4", "space_group": "P4_2/nmc", "property": "relaxed structure and ground state", "method": {"name": "RPBE", "program": "dft", "in_general": "The crystal is relaxed with density functional theory in a plane-wave PAW code, using RPBE, a GGA functional, with spin. DFT starts from a learned potential's guess (PET-MAD or PET-OMat) where that lies near the starting structure, and from the starting structure too where the guess goes far. A few collinear magnetic orders are tried wherever a moment survives, and the relaxation keeps the starting symmetry unless such an order lowers it. All this is at 0 K, for perfectly ordered crystals, without zero-point energy, spin–orbit coupling, a Hubbard U or long-range dispersion forces.", "caveats": ["At room temperature it is cubic, with its BH₄ ions oriented at random. This is the ordered tetragonal form that it takes when cold."]}, "structure": {"origin_choice": 2, "cell": {"a": 4.934, "c": 6.907}, "sites": [["K", "2a", 0.75, 0.25, 0.75], ["B", "2b", 0.75, 0.25, 0.25], ["H", "8g", 0.25, 0.5458, 0.647]], "relaxed_in": "RPBE", "starting_structure": "a measured one, of the deuterated compound, from the Crystallography Open Database", "before_relaxation": {"space_group": "P4_2/nmc", "origin_choice": 2, "cell": {"a": 4.684, "c": 6.571}, "sites": [["K", "2a", 0.75, 0.25, 0.75], ["B", "2b", 0.75, 0.25, 0.25], ["H", "8g", 0.25, 0.54, 0.644]]}}, "values": {"volume_Å3_per_atom": 14.01, "density_g_per_cm3": 1.07, "formation_energy_eV_per_atom": -0.371, "band_gap_eV": 6.31, "least_direct_gap_eV": 6.31, "magnetic_order": "none"}, "measured": ["Measured at an unlisted temperature: a = 4.684 Å and c = 6.571 Å (Renaudin et al., Journal of Alloys and Compounds 375, 98, 2004; COD 1533050). That crystal had deuterium in place of hydrogen. The relaxed volume is 16.6% larger. In the measured cell, the relaxed fractional coordinates put every atom within 0.04 Å of its measured place."], "notes_on_the_results": {"notes": ["Relaxed KBH₄: space group P4_2/nmc, 12 atoms in the primitive cell, 14.01 Å³ per atom, 1.07 g/cm³", "Neighbours: K has 12 H (4 at 2.92 and 8 at 2.95 Å). B has 4 H at 1.23 Å. H has 1 B at 1.23 Å and 3 K (1 at 2.92 and 2 at 2.95 Å).", "Formation energy: −0.371 eV per atom, from bcc K (space group Im-3m), α-rhombohedral B (space group R-3m) and H₂ molecules.", "Magnetism: no moments survive from a start with parallel spins.", "Band gap (RPBE): 6.31 eV, direct, at a point near k = (0, 0, 0.09). Here k is in the reciprocal axes of the conventional cell."]}, "run_times": {"this_calculation": ["RPBE single point (12 atoms, 64 k-points, spin-polarised): 3 s on 4 vCPUs (AMD EPYC).", "RPBE relaxation, 3 runs (12 atoms): from 3 s (64 k-points, 2 steps) to 5 s (64 k-points, 7 steps) on 4 vCPUs (AMD EPYC), summing to 12 s.", "RPBE single point with band energies, 3 runs (12 atoms, 64 k-points): from 2 s (bands at 5 k-points) to 4 s (bands at 58 k-points) on 4 vCPUs (AMD EPYC), summing to 9 s.", "Together these used 96 vCPU-seconds."]}}